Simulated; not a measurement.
{"formula": "La4IrSe2S", "space_group": "P2/m", "property": "Mössbauer parameters", "of": {"nucleus": "193Ir"}, "method": {"name": "r²SCAN+rVV10", "program": "dft", "known_error": "These runs use's own PAW data, which differ from the ground state's."}, "notes": ["Spin–orbit coupling is left out, which can move the gradients at and beside Ir. In our tests it moved some heavy elements' by next to nothing, and Bi's in Bi₂Se₃ by over half."], "structure": {"cell": {"a": 7.447, "b": 4.172, "c": 7.538, "beta": 110.12}, "sites": [["La", "2m", 0.2558, 0, 0.7592], ["La", "2n", 0.2266, 0.5, 0.2216], ["Ir", "1a", 0, 0, 0], ["Se", "1f", 0, 0.5, 0.5], ["Se", "1g", 0.5, 0, 0.5], ["S", "1e", 0.5, 0.5, 0]], "relaxed_in": "r²SCAN+rVV10", "starting_structure": "a calculated one from the Alexandria database"}, "values": {"sites": {"Ir": {"isomer_shift_mm_per_s": 3.71, "quadrupole_splitting_mm_per_s": -7.02, "Vzz_1e21_V_per_m2": -45.4, "asymmetry": 0.16, "Vzz_axis": "towards a neighbouring La"}}}, "ground_state": {"method": "r²SCAN+rVV10", "program": "dft", "energy_above_hull_meV_per_atom": 16, "magnetic_order": "none"}, "notes_on_the_results": {"notes": ["The parameters are for atoms at rest. Velocities are for the γ ray of 73 keV. The splitting has the sign of eQVzz, for the ground level's tabulated quadrupole moment Q of +751 mb (Stone, IAEA, INDC(NDS)-0833, 2021).", "By Löwdin's projections in the DFT code, Ir's d orbitals hold 8.11 electrons, and dxy + dx²−y² − (dxz + dyz)/2 − dz² is +0.02, with z along the axis of Vzz. These counts move charge from anions to cations, so they compare only between sites with like neighbours, and to about 0.03 electron. A positive imbalance makes Vzz more positive, but uneven p orbitals, which aren't counted, often outweigh it.", "The isomer shift is against Ir metal, from the density at the nucleus by a straight line that is fitted to the measured shifts of 7 sites. So few sites make the known error itself unsure, and five of them are complex ions, which we calculated in salts of our own choice."]}, "run_times": {"this_property": ["r²SCAN+rVV10 single point with electric field gradients (8 atoms, 1,760 k-points): 80 s on 16 vCPUs (Intel Xeon).", "r²SCAN+rVV10 single point with electric field gradients on a coarser k-mesh as a check (8 atoms, 864 k-points): 1.9 min on 4 vCPUs (Intel Xeon).", "r²SCAN+rVV10 single point (8 atoms, 384 k-points): 19 s on 16 vCPUs (AMD EPYC).", "Together these used 34 vCPU-minutes."]}}